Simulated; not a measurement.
{"property": "formation energy and charge levels of a defect in a 2D semiconductor or insulator", "host": "monolayer HfSe₂ (1T)", "formula": "HfSe2", "defect": "W on a site of Hf", "symbol": "W_Hf", "series": ["Atoms on a site of Hf, in monolayer HfSe₂, with what is put in changing", "Monolayers with W on the site of a cation, with the host changing"], "method": "Plane-wave PAW DFT in our DFT code, on a free-standing monolayer that repeats only in its plane, with no symmetry and no vibrations. r²SCAN+rVV10 made 62 rough relaxations in a cell of 36 sites at one k-point, from different sites, remade bonds, random moves and net spins, and from the lowest neutral shapes among 120 relaxations in the learned potential PET-MAD and in another. r²SCAN+rVV10 relaxed the lowest few at each charge in the main cell of 108 sites at Γ, and HSE06, which has no dispersion here, relaxed the lowest few of those, and each charge's shape at the next. r²SCAN+rVV10 also tried HSE06's lowest. rev-vdW-DF2 relaxed only r²SCAN+rVV10's lowest, or failing that HSE06's. Each of these three functionals has its own lattice, which is held. Forces were brought under 0.025 eV/Å. The charges from −2 to +2 were tried. The screened hybrid is a single point on HSE06's structure. It is r²SCAN with a share of exact exchange that follows the sheet's calculated screening, from 8% at short range to 100% at long range. Spin–orbit coupling is only in the values that name it, which are single points with any moment along the normal. Each listed charge's lowest state in the main cell was tested by our DFT code's search for lower electronic states. A charged cell is corrected to a lone defect by our own form of the dielectric-slab correction (after Komsa and others, Phys. Rev. X 4, 031044), with r²SCAN+rVV10's static polarisabilities and the far atoms' potentials.", "lab_check_and_known_error": "This kind missed its lab check for levels, sites and ionisation energies, and passed it for the type of doping. The levels were measured by tunnelling in Mo and W dichalcogenides on substrates, while these sheets are free, and are themselves uncertain by 0.1 to 0.35 eV. With spin–orbit shifts added, HSE06's one-electron levels missed 21 measured depths by 0.30 eV on average (14% of the gap, against a mark of 10%), mostly by being shallower, and ordered 87% of clearly different pairs rightly. Its charge transition levels missed 12 by 0.29 eV (15%), the screened hybrid's by 0.27 (14%), and both ordered only 55% rightly. HSE06 had the measured type of doping in 24 of 26 cases, and the site, shape or spin in 10 of 14, some of them measured on thicker crystals, and two hosts' ionisation energies missed by 3% on average. Before doubtful measurements were set aside those were 25 of 29, 10 of 15 and, for three hosts, 6%. No formation energy was checked against a measurement. In r²SCAN+rVV10, and mostly in Mo and W dichalcogenides, a cell about twice as large moved formation energies and levels by 0.02 eV on average (under 1% of the mean energy or gap), though a shallow carrier's can move by 0.2. In that functional VASP repeated 49 formation energies to 0.02 eV on average (0.7% of their mean size), and 99 levels to under 0.01 eV (0.3% of the gap). In 59 cases from across this kind, a search with three times the starts found an HSE06 state that was over 0.1 eV lower (4% of a typical gap) at 10 of 195 charges, by up to 0.85 eV, though at none in a Mo or W dichalcogenide.", "definitions": "A defect counts as named while its guests stay near their sites and no other atom leaves its own by most of a bond. Other defects of the same atoms, such as swaps, weren't searched in full. Charge transition levels are thermodynamic, between the lowest shapes and spins found at each charge, and include the weakly screened energy of charging a sheet in vacuum. Of the band gaps, only the screened hybrid's and G₀W₀'s have that energy too, so a level just beyond another method's edge (a negative depth) can be inside a free sheet's gap. The screened hybrid's depths can be a few tenths of an eV too large, as its gap is mostly wider than G₀W₀'s and lacks spin–orbit coupling. A substrate or a dielectric would narrow the gap, and make donors and acceptors shallower. A carrier spreads over the cell if its mean weight on the outer half of the atoms is over 60% of that on all. A charge that is only such a carrier isn't counted, and a method that doesn't hold a charge has no value for its levels. A defect that is positive at mid-gap acts as a donor, and one that is negative as an acceptor, while a neutral one may still be a deep trap. There two charges are given where a level lies within 0.1 eV, and a neutral defect's spread carrier counts as given up. The screening length is 2π times the in-plane polarisability. One-electron levels are Kohn–Sham eigenvalues above that method's valence band, aligned by the far atoms with no charge correction. They're among the ten bands on either side of the last filled one, less those that spread over the cell. Without spin or spin–orbit coupling each holds two electrons. HSE06's solid reservoirs have r²SCAN+rVV10's cells, which are scaled to its own minimum unless they hold layers, chains or molecules. In a limit that is rich in one of the host's elements, the monolayer sets the other's, and no further compound is considered. A method in which the monolayer is unstable against its elements has no such limits. Heights count from the bent sheet, and nearest atoms are in Å from the defect's middle, with z along the normal. Moments are Hirshfeld's. A small v is a vacancy.", "notes": ["W_Hf(+1) has its W 0.03 Å from the site in r²SCAN+rVV10, from which rev-vdW-DF2 starts, against HSE06's 0.28.", "At the charge -2, HSE06 didn't hold a further electron at the defect.", "In the screened hybrid the charge +2 is stable over less than 0.15 eV, which is within the method's error."], "host_values": {"lattice_constants_Å": {"HSE06": [3.771], "r²SCAN+rVV10": [3.755], "rev-vdW-DF2": [3.75]}, "bonds_in_HSE06_Å": {"Hf–Se": [2.68]}, "band_gap_eV": {"HSE06": 1.36, "screened hybrid": 2.06, "r²SCAN+rVV10": 0.95, "rev-vdW-DF2": 0.57, "r²SCAN+rVV10 with spin–orbit coupling": 0.78, "G₀W₀ from r²SCAN, on HSE06's structure": 2.03}, "valence_band_from_the_vacuum_eV": {"HSE06": -6.14, "screened hybrid": -6.49, "r²SCAN+rVV10": -5.9, "rev-vdW-DF2": -5.69, "r²SCAN+rVV10 with spin–orbit coupling": -5.71}, "static_screening_length_in_r²SCAN+rVV10_Å": 133.8, "formation_energy_eV_per_formula_unit": {"HSE06": -4.65, "r²SCAN+rVV10": -4.4, "rev-vdW-DF2": -3.82}}, "formation_energy_when_neutral_eV": {"from bcc W and hcp Hf": {"HSE06": 4.37, "r²SCAN+rVV10": 4.41, "rev-vdW-DF2": 4.06}, "on the two limits": "They are lower bounds, since a guest's own compounds with the host's elements may form first, which can raise them by several eV.", "Hf-rich, with W from bcc W": {"HSE06": 4.37, "r²SCAN+rVV10": 4.41, "rev-vdW-DF2": 4.06}, "Se-rich, with W from bcc W": {"HSE06": -0.28, "r²SCAN+rVV10": 0.0, "rev-vdW-DF2": 0.24}}, "charge_with_the_Fermi_level_at_mid_gap": {"HSE06": "0 or -1", "screened hybrid": "0 or -1", "r²SCAN+rVV10": "0 or -1", "rev-vdW-DF2": "0 or -1"}, "charges_stable_within_the_gap": {"HSE06": [1, 0, -1], "screened hybrid": [2, 1, 0, -1]}, "charge_transition_levels": [{"transition": "(+2/+1)", "from_the_vacuum_eV": {"HSE06": -6.42, "screened hybrid": -6.43, "r²SCAN+rVV10": -6.27, "rev-vdW-DF2": -6.06, "r²SCAN+rVV10 with spin–orbit coupling": -6.24}, "above_the_valence_band_eV": {"HSE06": -0.29, "screened hybrid": 0.06, "r²SCAN+rVV10": -0.38, "rev-vdW-DF2": -0.37, "r²SCAN+rVV10 with spin–orbit coupling": -0.52}, "below_the_conduction_band_eV": {"HSE06": 1.65, "screened hybrid": 1.99, "r²SCAN+rVV10": 1.33, "rev-vdW-DF2": 0.94, "r²SCAN+rVV10 with spin–orbit coupling": 1.31}}, {"transition": "(+1/0)", "from_the_vacuum_eV": {"HSE06": -5.98, "screened hybrid": -5.99, "r²SCAN+rVV10": -5.88, "rev-vdW-DF2": -5.68, "r²SCAN+rVV10 with spin–orbit coupling": -5.87}, "above_the_valence_band_eV": {"HSE06": 0.16, "screened hybrid": 0.5, "r²SCAN+rVV10": 0.02, "rev-vdW-DF2": 0.01, "r²SCAN+rVV10 with spin–orbit coupling": -0.15}, "below_the_conduction_band_eV": {"HSE06": 1.2, "screened hybrid": 1.56, "r²SCAN+rVV10": 0.93, "rev-vdW-DF2": 0.56, "r²SCAN+rVV10 with spin–orbit coupling": 0.93}}, {"transition": "(0/-1)", "from_the_vacuum_eV": {"HSE06": -5.48, "screened hybrid": -5.51, "r²SCAN+rVV10": -5.44, "rev-vdW-DF2": -5.41, "r²SCAN+rVV10 with spin–orbit coupling": -5.41}, "above_the_valence_band_eV": {"HSE06": 0.66, "screened hybrid": 0.98, "r²SCAN+rVV10": 0.46, "rev-vdW-DF2": 0.29, "r²SCAN+rVV10 with spin–orbit coupling": 0.31}, "below_the_conduction_band_eV": {"HSE06": 0.7, "screened hybrid": 1.07, "r²SCAN+rVV10": 0.5, "rev-vdW-DF2": 0.28, "r²SCAN+rVV10 with spin–orbit coupling": 0.47}}], "agreement_of_the_methods": "HSE06, r²SCAN+rVV10 and rev-vdW-DF2 agree on the sign of the formation energy from the elements, and span 0.35 eV, or 8% of the largest. HSE06, screened hybrid, r²SCAN+rVV10 and rev-vdW-DF2 agree on its charge at mid-gap, though a level lies close to there. From the vacuum, the 4 functionals' (+2/+1) levels span 0.37 eV, or 27% of HSE06's gap. From the vacuum, the 4 functionals' (+1/0) levels span 0.31 eV, or 23% of HSE06's gap. From the vacuum, the 4 functionals' (0/-1) levels span 0.10 eV, or 7% of HSE06's gap.", "states": [{"charge": 2, "method": "HSE06", "net_spin_μB": 0, "structure": "One W lies 0.25 Å along the normal and 0.28 Å sideways from a site of Hf, with 6 Se at 2.37, 2.42, 2.45, 2.60, 2.67 and 2.81 Å and 6 Hf at 3.64, 3.68, 3.83, 3.93, 3.99 and 4.03 Å.", "Bader_charges_e": ["W +1.61"], "one_electron_levels_in_the_gap_eV": {"HSE06": ["0.82: empty, 43% on W, 41% on Se, 16% on Hf", "0.86: empty, 41% on Se, 40% on W, 19% on Hf", "0.91: empty, 45% on Se, 38% on W, 17% on Hf"], "r²SCAN+rVV10 with spin–orbit coupling": ["0.19 (×2): empty", "0.27 (×2): empty", "0.50 (×2): empty"]}, "charge_correction_eV": 1.75, "nearest_atoms": ["W 0.00 0.00 0.25", "Se 1.55 -1.14 1.63", "Se -0.32 2.01 1.55", "Se 1.47 0.90 -1.48", "Se -0.24 -2.05 -1.45", "Se -2.03 -1.10 1.43", "Se -1.98 0.95 -1.49", "Hf 3.63 -0.05 0.01", "Hf 1.67 3.27 0.03", "Hf -4.02 -0.05 -0.11", "Hf -2.15 -3.35 -0.06", "Hf 1.60 -3.46 -0.12", "Hf -2.25 3.20 -0.14"]}, {"charge": 1, "method": "HSE06", "net_spin_μB": 1, "structure": "One W lies 0.15 Å along the normal and 0.24 Å sideways from a site of Hf, with 6 Se at 2.37, 2.55 (×2), 2.61 (×2) and 2.79 Å and 6 Hf at 3.67 (×2), 3.76 (×2) and 3.94 (×2) Å.", "largest_moments_μB": ["W 0.83"], "Bader_charges_e": ["W +1.54"], "one_electron_levels_in_the_gap_eV": {"HSE06": ["0.92 (×2): up, empty, 42% on Se, 39% on W, 19% on Hf", "1.18 (×2): down, empty, 39% on Se, 34% on Hf, 28% on W", "1.29: down, empty, 50% on Hf, 37% on Se, 13% on W"], "r²SCAN+rVV10 with spin–orbit coupling": ["0.10: empty", "0.25: empty", "0.38: empty", "0.53: empty", "0.69: empty"]}, "charge_correction_eV": 0.44, "nearest_atoms": ["W 0.00 0.00 0.14", "Se 1.62 -0.93 1.60", "Se -1.96 1.14 -1.48", "Se 1.56 1.13 -1.52", "Se -0.20 -1.92 -1.52", "Se -0.21 2.20 1.53", "Se -2.00 -0.92 1.53", "Hf 1.68 -3.25 -0.11", "Hf 3.65 0.17 -0.10", "Hf -3.93 0.14 -0.03", "Hf -2.09 3.34 -0.03", "Hf 1.66 3.37 0.02", "Hf -2.09 -3.12 0.02"], "next_states_found": [{"higher_by_eV": {"HSE06": 0.04}, "net_spin_μB": 1, "structure": "One W lies on a site of Hf, with 6 Se at 2.54 (×3), 2.57 and 2.59 (×2) Å and 6 Hf at 3.75 (×2), 3.77 (×2) and 3.79 (×2) Å."}]}, {"charge": 0, "method": "HSE06", "net_spin_μB": 2, "structure": "One W lies on a site of Hf, with 6 Se at 2.58 (×4) and 2.63 (×2) Å and 6 Hf at 3.71 (×4) and 3.76 (×2) Å.", "largest_moments_μB": ["W 1.48", "Se 0.07", "Se 0.07"], "Bader_charges_e": ["W +1.45"], "one_electron_levels_in_the_gap_eV": {"HSE06": ["0.91: up, empty, 41% on W, 36% on Se, 22% on Hf", "1.27: down, empty, 47% on Hf, 37% on Se, 16% on W"], "r²SCAN+rVV10 with spin–orbit coupling": ["0.28: empty", "0.67: empty"]}, "nearest_atoms": ["W 0.00 0.00 0.00", "Se 1.80 1.05 -1.53", "Se 1.80 -1.05 1.53", "Se -1.81 1.05 -1.53", "Se -1.80 -1.05 1.53", "Se 0.00 -2.10 -1.59", "Se 0.00 2.10 1.59", "Hf -1.86 3.21 0.05", "Hf 1.85 -3.21 -0.05", "Hf 1.85 3.21 0.05", "Hf -1.86 -3.21 -0.04", "Hf 3.76 0.00 0.00", "Hf -3.76 0.00 0.00"]}, {"charge": -1, "method": "HSE06", "net_spin_μB": 3, "structure": "One W lies on a site of Hf, with 6 Se at 2.64 Å and 6 Hf at 3.67 Å.", "largest_moments_μB": ["W 2.07", "Se 0.07", "Se 0.07", "Se 0.07", "Se 0.07", "Se 0.07", "Se 0.07"], "Bader_charges_e": ["W +1.27"], "one_electron_levels_in_the_gap_eV": {"HSE06": ["0.02: up, filled, 50% on W, 36% on Se, 14% on Hf", "0.10 (×2): up, filled, 44% on Se, 41% on W, 15% on Hf"], "r²SCAN+rVV10 with spin–orbit coupling": ["0.08: filled"]}, "charge_correction_eV": 0.44, "nearest_atoms": ["W 0.00 0.00 0.00", "Se 1.83 1.06 -1.58", "Se -1.83 1.06 -1.58", "Se 0.00 -2.11 -1.58", "Se 1.83 -1.06 1.58", "Se -1.83 -1.06 1.58", "Se 0.00 2.12 1.59", "Hf 1.83 -3.18 0.00", "Hf -1.84 -3.17 0.00", "Hf -1.83 3.18 0.01", "Hf 3.67 0.00 0.00", "Hf 1.83 3.18 0.01", "Hf -3.67 0.00 0.00"]}], "run_times": ["r²SCAN+rVV10 single point in our DFT code (36 atoms): 17 s on 4 vCPUs (AMD EPYC).", "r²SCAN+rVV10 rough relaxations of the search, up to eight in turn, in our DFT code, 16 runs (36 atoms): 47 to 2,346 s each on 4 vCPUs (AMD EPYC, Intel Xeon).", "relaxations with a learned potential, and not DFT (36 atoms): 5 s on one shared H100.", "relaxations with the learned potential PET-MAD, and not DFT (36 atoms): 127 s on 16 vCPUs (AMD EPYC).", "r²SCAN+rVV10 single point in our DFT code, 6 runs (108 atoms): 53 to 242 s each on 16 vCPUs (AMD EPYC, Intel Xeon).", "r²SCAN+rVV10 relaxation in our DFT code, 9 runs (108 atoms): 133 to 474 s each on 16 vCPUs (AMD EPYC, Intel Xeon).", "HSE06 single point in our DFT code (108 atoms): 14 s on one H200.", "HSE06 relaxation in our DFT code (108 atoms): 476 s on 16 vCPUs (Intel Xeon).", "HSE06 relaxation in our DFT code, 9 runs (108 atoms): 16 to 38 s each on one H200.", "HSE06 search for a lower electronic state in our DFT code, 4 runs (108 atoms): 43 to 83 s each on one H200.", "r²SCAN+rVV10 search for a lower electronic state in our DFT code, 4 runs (108 atoms): 453 to 595 s each on 16 vCPUs (AMD EPYC, Intel Xeon).", "screened hybrid single point in our DFT code (108 atoms): 35 s on one H200.", "screened hybrid single point with a search for a lower electronic state in our DFT code, 4 runs (108 atoms): 64 to 224 s each on one H200.", "rev-vdW-DF2 single point in our DFT code (108 atoms): 38 s on 16 vCPUs (AMD EPYC).", "rev-vdW-DF2 relaxation with a search for a lower electronic state in our DFT code, 4 runs (108 atoms): 250 to 480 s each on 16 vCPUs (AMD EPYC, Intel Xeon).", "r²SCAN+rVV10 spin–orbit single point in our DFT code (108 atoms): 21 s on one H100.", "r²SCAN+rVV10 spin–orbit single point with a search for a lower electronic state in our DFT code, 4 runs (108 atoms): 23 to 76 s each on one H200."]}